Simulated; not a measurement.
{"formula": "VW2Mo2", "space_group": "C2/m", "property": "Bader charges", "method": {"name": "r²SCAN, with Bader's analysis of the density", "program": "our DFT code", "known_error": "In our tests on over 100 crystals, our DFT code's and VASP's mean charges of an element differed by 0.01 e in the median, and by about 0.3 e at most, in perchlorates, where our DFT code's match a calculation with all the electrons."}, "notes": ["A Bader charge is not an oxidation state: in a salt it's usually smaller, and in an alloy it also counts how the atoms share the space.", "Our own script averages the atoms' charges, and gives any maximum of the density on a bond between two like atoms of a non-metal or metalloid to those atoms.", "Electrons between the atoms, as in an electride, count as an atom's unless the density has a maximum there.", "The values leave out spin–orbit coupling."], "values": {"mean_charges_e": {"V": 0.73, "W": -0.23, "Mo": -0.13}, "mean_basin_volumes_Å3": {"V": 10.9, "W": 16.8, "Mo": 15.9}}, "structure": {"cell": {"a": 12.871, "b": 4.41, "c": 2.718, "beta": 98.17}, "sites": [["V", "2a", 0, 0, 0], ["W", "4i", 0.1981, 0, 0.7943], ["Mo", "4i", 0.4016, 0, 0.6021]], "relaxed_in": "r²SCAN", "starting_structure": "a calculated one from the Alexandria database"}, "ground_state": {"method": "r²SCAN", "program": "our DFT code", "energy_above_hull_meV_per_atom": 19, "magnetic_order": "none"}, "notes_on_the_results": {"notes": ["The remaining notes are on the crystal's structure and ground state.", "Another structure of this formula, one built by analogy with a form of TiW₂Mo₂, in space group R-3m, lies 18 meV per atom below the crystal."]}, "run_times": {"this_property": ["Our DFT code, r²SCAN single point with Bader charges (5 atoms, 1,152 k-points): 31 s on 4 vCPUs (AMD EPYC)."]}}